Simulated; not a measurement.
{"material": "amorphous Al₆₂Hf₃₈ oxynitride with 19% N", "nominal_atomic_percent": {"Al": 24.38, "Hf": 14.94, "N": 11.53, "O": 49.15}, "how_its_cells_were_made": "The learned potential PET-MAD-S 1.6 cooled 6 melts of about 100 atoms (starting temperature 3800 to 4400 K) at 85 to 97 K/ps, with its pressure corrected to DFT's, to 45% of their starting temperature, and then to 300 K in a few ps. VASP, in r²SCAN+rVV10 without spin, then relaxed each glass's atoms and volume at 0 K. Springs kept the hot anions from pairing. So fast a quench leaves more disorder than a real glass has, and the composition may really crystallise or unmix.", "cells": 6, "density": {"method": "The volume that VASP's r²SCAN+rVV10 gave after the learned potential's quench.", "known_error": "It was 4% from the measured density (root mean square) in 45 oxide glasses and dense films.", "g_per_cm3": 6.09}, "thermal_conductivity": {"method": "Calculated by the harmonic theory of Allen and Feldman, in r²SCAN+rVV10 without spin, by our plane-wave PAW DFT code. That relaxed each cell's atoms again at its volume, to 0.003 eV/Å, and found its force constants by perturbation theory, at 500 eV and Γ. They were interpolated to 4×4×4 wavevectors, with the long-ranged forces of the Born charges. A mode's diffusivity sums its couplings to the others by the heat flux, and we gave that sum's delta function a Gaussian's standard deviation of 1.4 meV, which is four spacings of the lower half of the modes. The modes have Bose–Einstein statistics, and the structure is frozen at every temperature. Anharmonicity, the long free paths of sound waves, any electrons' heat and a film's interfaces are left out.", "known_error": "It usually reads low, and it failed its check on films. For about 55 bulk oxide glasses at room temperature, it gave a median 0.8 of the measured value, and 0.65 to 1.1 for eight in ten. About a quarter of those were measured as diffusivities, which we multiplied by our own heat capacities. For 19 oxide and nitride films the median was 0.8 too, but that range was 0.5 to 1.6, and it predicted the changes between one laboratory's films no better than assuming none. In–Zn and In–Ga–Zn oxides read 0.45 to 0.75, and no oxide of Hf or Zr could be checked. Other temperatures are nearly unchecked, and the cold values can be much lower still, as Si₃N₄'s was at 100 K.", "numerical_tests": "In tests on three to fourteen oxide cells each, other k-points, a higher cutoff or HSE06 moved the value at 300 K by under 2%. Twice the atoms moved Al₂O₃'s by 2%, and SiO₂'s by −1 ± 8%. VASP's force constants, with our own sum, agreed within 3% in two cells.", "at_300_k_w_per_m_k": 0.904, "its_standard_error_over_the_cells": 0.02, "by_cell_at_300_k_w_per_m_k": {"1": 0.849, "2": 0.945, "3": 0.904, "4": 0.923, "5": 0.94, "6": 0.865}, "thermal_diffusivity_at_300_k_mm2_per_s": 0.369, "by_temperature_w_per_m_k": {"100 K": 0.364, "150 K": 0.551, "200 K": 0.703, "250 K": 0.818, "300 K": 0.904, "400 K": 1.02, "500 K": 1.08, "600 K": 1.12}}, "minimum_thermal_conductivity": {"method": "Cahill and Pohl's formula, for comparison, with the speeds of sound from Voigt's averages of VASP's r²SCAN+rVV10 elastic constants. For those a learned potential proposed how the ions follow a strain.", "known_error": "For about 75 oxides and nitrides, the value at 300 K was a median 1.0 times the measured one, and 0.7 to 1.6 for eight in ten. Such cells' Young's moduli average about a fifth under the measured ones, so the speeds are probably a tenth low.", "longitudinal_and_transverse_speeds_km_per_s": [5.95, 3.16], "at_300_k_w_per_m_k": 1.1, "at_high_temperature_w_per_m_k": 1.3}, "thermodynamics": {"method": "Our harmonic sums over the same r²SCAN+rVV10 modes of our DFT code, at constant volume.", "known_error": "They weren't checked against measurements. They leave out anharmonicity, expansion, the glass transition and the configurational entropy.", "heat_capacity_j_per_g_k": {"100 K": 0.139, "150 K": 0.224, "200 K": 0.297, "250 K": 0.356, "300 K": 0.402, "400 K": 0.463, "500 K": 0.5, "600 K": 0.522}, "vibrational_entropy_at_300_k_j_per_k_and_mole_of_atoms": 16.1, "zero_point_energy_mev_per_atom": 81.7}, "vibrations": {"method": "Our sums over the same harmonic r²SCAN+rVV10 modes and Allen–Feldman diffusivities of our DFT code, with the cells pooled. A participation ratio is 1 where all atoms share a mode's energy equally.", "known_error": "They weren't checked against measurements. In four cells of various glasses, VASP's wavenumbers agreed within about 5 cm⁻¹ (root mean square). So small a cell describes the lowest band poorly, and overstates a localised mode's participation ratio.", "columns": ["per cent of the modes", "their mean diffusivity in mm²/s", "per cent of the conductivity at 300 K", "their mean participation ratio at Γ", "per cent of the infrared intensity at Γ, by the Born charges of every cell"], "by_wavenumber_per_cm": {"0 to 100": [6.1, 0.625, 14.8, 0.14, 0.5], "100 to 200": [13.4, 0.356, 17.9, 0.26, 3.2], "200 to 300": [14.3, 0.384, 19.1, 0.41, 8.0], "300 to 400": [13.8, 0.384, 16.6, 0.42, 13.1], "400 to 500": [13.2, 0.357, 12.8, 0.39, 16.1], "500 to 600": [11.9, 0.31, 8.4, 0.36, 20.4], "600 to 700": [9.7, 0.272, 4.9, 0.29, 16.5], "700 to 800": [8.9, 0.253, 3.4, 0.25, 11.4], "800 to 900": [6.3, 0.234, 1.7, 0.17, 7.7], "900 to 1000": [2.3, 0.142, 0.3, 0.07, 3.0], "1000 to 1100": [0.1, 0.098, 0.0, 0.02, 0.1]}}, "dielectric_response": {"method": "Perturbation theory in r²SCAN+rVV10 by our DFT code, on a shifted 2×2×2 mesh, with the ions' part from the harmonic modes at Γ. One soft mode can dominate that part in a cell, so these are medians over every cell.", "known_error": "These weren't themselves checked against measurements. In 356 oxide cells both constants were a median 2% above those of a method in VASP, whose static constant erred by about 25% against measured oxides. That one was 1.6 to 1.8 times too high for five of nine films with much La or Zr, and only 0.4 to 0.6 of the four highest measured constants, those of Nb₂O₅, SrTa₂O₆, LaLuO₃ and a bismuth borate.", "electronic_dielectric_constant": 3.86, "static_dielectric_constant": 13.5, "mean_born_charges_e": {"Al": 2.85, "Hf": 4.59, "N": -2.61, "O": -2.2}}, "run_times": ["r²SCAN+rVV10 relaxation, perturbation theory with a field and Allen–Feldman sums in our DFT code, 6 runs (99 to 102 atoms): 500 to 568 s each on 16 vCPUs (AMD EPYC)."]}